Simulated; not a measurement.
{"formula": "Ba3In3Al2", "space_group": "Cmcm", "property": "plasma frequency and Fermi velocity", "method": {"name": "r²SCAN", "program": "The DFT code and BoltzTraP2 26.3.1", "known_error": "In our tests on 28 metals, its plasma frequencies missed the measured ones by 13% in the median and were mostly too high, most of all in the magnets Fe and FeSn, at 1.7 and 2.6 times the measured."}, "notes": ["BoltzTraP2 interpolated the bands from 220 irreducible k-points. The sums over the Fermi surface are at 300 K, without spin–orbit coupling. The plasma frequency is Drude's, unscreened. All electrons are taken to have one mean free path λ, which isn't calculated. Correlations that make electrons heavier are left out."], "structure": {"cell": {"a": 5.036, "b": 12.347, "c": 16.937}, "sites": [["Ba", "4c", 0, 0.1208, 0.25], ["Ba", "8f", 0, 0.4135, 0.1067], ["In", "4c", 0, 0.8215, 0.25], ["In", "8f", 0, 0.1284, 0.0331], ["Al", "8f", 0, 0.2889, 0.5979]], "relaxed_in": "r²SCAN", "starting_structure": "a calculated one from the Alexandria database"}, "values": {"plasma_frequency_eV": 2.07, "rms_fermi_velocity_1e5_m_per_s": 3.6, "resistivity_times_mean_free_path_1e-16_ohm_m2": 44.2, "lowest_plasma_frequency_eV": 1.64, "highest_plasma_frequency_eV": 2.65, "resistivity_times_mean_free_path_along_best_axis_1e-16_ohm_m2": 26.3, "resistivity_times_mean_free_path_along_worst_axis_1e-16_ohm_m2": 71.0}, "ground_state": {"method": "r²SCAN", "program": "dft", "energy_above_hull_meV_per_atom": 18, "magnetic_order": "none"}, "notes_on_the_results": {"notes": ["The plasma frequency is 2.65 eV along a, 1.75 along c and 1.64 along b, with a root mean square of 2.07. On their own k-mesh, these sums have 0.41 states per eV and atom at the Fermi level.", "The resistivity times λ is 26.3 × 10⁻¹⁶ Ω m² along a, 63.1 along c and 71.0 along b, with a harmonic mean of 44.2."]}, "run_times": {"this_property": ["r²SCAN single point with band energies, 5 runs (16 atoms, 96 k-points): from 14 s (bands at 42 k-points) to 40 s (bands at 320 k-points) on 16 vCPUs (AMD EPYC), summing to 2.5 min.", "BoltzTraP2, band interpolation and Boltzmann transport, 3 runs (16 atoms, 8 bands): from 2 s (42 irreducible k-points) to 3 s (220 irreducible k-points) on 4 vCPUs (AMD EPYC), summing to 7 s.", "Together these used 41 vCPU-minutes."]}}